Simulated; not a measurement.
{"material": "amorphous SiO₂/largely crystalline HfO₂ with an oxide layer of 50% Pr and 50% W", "family": "dipole layers between amorphous silica and largely crystalline hafnia", "design": {"dopant": "Pr", "codopant": "W", "share": 50}, "added_cations_1e14_per_cm2": {"Pr": 3.63, "W": 3.63}, "method": "Learned potentials made this structure. NEP89 quenched the two films, and PET-MAD relaxed them, and then, with every mass set to 25 u, melted the middle of the stack at 5000 K, held it at 3200 K for 4.5 ps, cooled it to 1400 K in 9 ps and then to 100 K, and relaxed it. r²SCAN in our DFT code at 500 eV (PAW, Γ point, dipole correction) then relaxed it for up to 12 steps, towards 0.12 eV/Å. Atoms tagged 0 stayed where the potentials put them, and those tagged 2 moved as one body. The undoped stacks' and crystalline oxides' values were calculated beforehand in our DFT code, with the same PAW files. A threshold shift is the vacuum step of a blank, which is the same stack with a layer of HfO₂, less this stack's. The learned potential is poor for open 4f shells, so it melted La in place of Pr, and only the DFT relaxation tells the two apart. There Pr is trivalent, with its 4f electrons held in the core, so their levels are left out of the gap.", "check_against_measurements": "This method missed its check: for six elements, differences between mean shifts were 0.32 V off, where 0.25 was allowed and predicting no change gives 0.44. That supports a large change's direction, and not its size. The other quantities are unchecked. No measured shift was compared for Pr. No measured shift was compared for W.", "limits": "There is no silicon channel, gate metal or fixed charge, and the layer was put at the interface by hand. The potentials have no explicit long-range electrostatics. PET-MAD's energies favour large dipoles more than r²SCAN's do, so it probably exaggerates differences between layers. The slab's free faces can set its gap. The melt's height is fixed by an assumed volume for each oxide, which the added thickness mostly repeats.", "note": "This is one small glass. Its step scatters from glass to glass by 0.6 to 1.2 V, depending on the layer, so only the mean of many is a prediction. A state's shares are as our DFT code divides it among the atoms, and another division would give other shares.", "caution": "Some of these results are doubtful; see the notes after them.", "zero_of_the_shifts": "The blank only adds HfO₂ to HfO₂, which should shift nothing, yet its vacuum step lies 0.26 ± 0.05 V from that of the stack with no layer, for an unknown cause. So the zero of these shifts is unsure by about that much, and those from the blank were mostly more negative than the measured ones.", "threshold_shift_of_all_cells_V": {"mean": -0.408, "standard_error": 0.081, "cells": 127, "mean_from_the_stack_with_no_layer": -0.145}, "r2SCAN": {"vacuum_step_hafnia_less_silica_eV": -2.27, "slab_gap_eV": 2.306, "highest_filled_state_shares": {"O": 0.95, "Si": 0.02, "Hf": 0.0, "Pr": 0.02, "W": 0.0}, "lowest_empty_state_shares": {"O": 0.4, "Si": 0.01, "Hf": 0.02, "Pr": 0.01, "W": 0.56}, "threshold_shift_V": 0.677, "largest_force_left_eV_per_angstrom": 0.074, "dopants": {"Pr": {"effective_coordination_number": 5.46, "oxygen_bond_angstrom": 2.422, "share_of_its_oxygens_on_Si": 0.61, "share_of_its_oxygens_on_Hf": 0.33}, "W": {"effective_coordination_number": 4.79, "oxygen_bond_angstrom": 1.858, "share_of_its_oxygens_on_Si": 0.29, "share_of_its_oxygens_on_Hf": 0.48}}, "Si_O_Si_bridges": 41, "oxygens_on_one_Si": 15, "O_O_bonds": 0}, "structure_from_the_learned_potentials": {"cell_angstrom": [10.5, 10.5, 30.0], "elements": "O O O Si O Si O Si O O O Si Si O Si O Si O O Si O O O Si Si O O O Si Si O Si O Si O Si O Si O Si O O Si O Si O O O O Si O O O O O O O O O O Si O Si O Si O O O O O Si O O O O O Hf O Hf Hf Hf Hf O O O O Hf O O Hf O O Hf O O Hf O O Hf O O O Hf O O O O Hf O Hf Hf O O O Hf O Hf O Hf O Hf O O Hf O O O O O O O O O O Hf Hf O Hf O Hf O O Hf O O O Pr Pr O W O O Pr O W O O O O O O O O O O W O Pr W O", "tags": "00010110010111000001011011011100011010101001101101001010110000110101000111112111221121212222221222112111212122122211121211122221211211212212211211111111111111111111111111", "positions_angstrom": [[5.747, 2.725, 7.563], [1.735, 3.892, 5.594], [0.318, 4.396, 7.74], [6.132, 3.26, 9.037], [6.294, 5.914, 7.423], [9.76, 0.021, 14.458], [1.35, 3.807, 10.085], [0.259, 4.372, 6.113], [9.318, 0.576, 5.332], [7.973, 4.787, 11.995], [5.131, 6.697, 5.327], [8.512, 8.242, 12.806], [0.523, 4.913, 9.261], [7.452, 2.181, 12.423], [8.843, 1.992, 5.992], [10.344, 5.91, 5.71], [7.461, 5.685, 8.525], [9.013, 8.357, 5.972], [1.593, 8.544, 7.696], [6.594, 9.226, 10.831], [6.5, 4.325, 5.372], [5.398, 8.678, 9.891], [9.196, 9.592, 12.013], [5.953, 2.95, 5.974], [1.393, 7.993, 9.209], [6.992, 8.296, 12.105], [3.918, 0.04, 8.559], [9.706, 5.146, 10.168], [8.572, 5.919, 11.045], [4.122, 8.918, 8.949], [9.634, 3.344, 5.503], [9.035, 6.769, 6.174], [1.346, 0.962, 8.365], [7.794, 0.992, 16.449], [1.995, 4.548, 17.513], [6.416, 5.857, 5.793], [0.101, 8.661, 9.914], [2.049, 9.017, 6.214], [6.036, 0.065, 11.536], [10.226, 0.905, 8.395], [7.45, 6.439, 9.963], [4.352, 7.884, 7.666], [3.193, 3.701, 6.322], [1.349, 6.353, 9.233], [2.211, 5.17, 13.698], [0.735, 9.336, 5.356], [2.838, 8.409, 9.845], [10.348, 1.097, 13.462], [9.304, 1.963, 7.561], [6.211, 1.659, 11.482], [8.743, 6.346, 7.747], [9.842, 10.011, 7.669], [6.54, 10.47, 16.793], [4.4, 3.028, 5.409], [7.881, 7.304, 14.15], [3.531, 5.275, 6.803], [5.057, 4.253, 9.679], [10.336, 6.466, 15.789], [7.236, 1.981, 5.657], [2.794, 10.474, 6.321], [9.833, 9.723, 6.069], [7.792, 6.409, 5.219], [9.407, 9.671, 10.419], [6.521, 1.971, 9.914], [3.943, 6.858, 6.429], [9.806, 0.716, 9.965], [7.516, 4.09, 8.842], [9.265, 7.063, 11.942], [2.828, 7.73, 5.616], [3.059, 2.506, 7.444], [2.815, 0.906, 7.674], [7.906, 9.382, 9.85], [0.592, 2.327, 18.909], [5.715, 0.155, 20.977], [8.242, 4.059, 14.649], [9.52, 8.881, 14.215], [0.413, 5.516, 24.351], [3.333, 7.507, 18.779], [9.141, 3.657, 19.186], [0.442, 1.19, 20.667], [2.164, 8.18, 23.246], [7.412, 5.516, 24.351], [5.634, 5.377, 20.827], [2.306, 0.076, 20.512], [7.414, 6.768, 22.767], [5.522, 7.86, 21.125], [9.162, 8.179, 23.249], [3.989, 2.538, 19.251], [7.411, 4.044, 22.963], [5.66, 2.929, 23.253], [0.412, 9.295, 22.963], [9.161, 4.368, 24.778], [7.414, 0.264, 24.357], [7.41, 1.518, 22.775], [9.123, 1.158, 17.386], [0.413, 0.263, 24.357], [5.667, 9.617, 24.778], [2.162, 4.366, 24.781], [2.211, 3.904, 19.47], [2.055, 2.597, 21.115], [7.415, 9.297, 22.96], [8.094, 5.11, 19.936], [7.186, 6.698, 20.7], [3.969, 5.034, 19.086], [5.657, 1.56, 24.729], [9.148, 7.667, 20.984], [2.161, 6.808, 24.719], [0.581, 6.567, 20.666], [5.662, 6.811, 24.721], [3.911, 5.516, 24.349], [5.652, 3.81, 19.546], [3.909, 4.043, 22.961], [9.16, 9.615, 24.781], [9.164, 1.558, 24.729], [0.669, 4.528, 16.058], [0.45, 7.854, 19.096], [2.141, 9.086, 19.142], [2.16, 1.556, 24.732], [9.125, 9.034, 19.368], [5.66, 4.37, 24.775], [4.072, 1.151, 20.731], [2.281, 5.395, 20.905], [8.866, 8.686, 17.047], [2.16, 2.926, 23.256], [0.412, 6.768, 22.766], [3.913, 6.769, 22.766], [2.165, 9.614, 24.776], [1.857, 5.962, 12.367], [9.165, 6.809, 24.723], [0.212, 10.322, 18.94], [2.173, 7.953, 21.061], [0.412, 1.516, 22.774], [0.255, 4.856, 19.656], [7.806, 6.238, 16.49], [9.16, 2.928, 23.255], [3.923, 6.608, 20.58], [3.909, 1.517, 22.774], [5.665, 8.18, 23.247], [7.236, 7.901, 19.045], [3.915, 0.263, 24.356], [3.917, 9.296, 22.962], [9.32, 2.562, 21.008], [7.418, 1.12, 20.696], [0.412, 4.043, 22.964], [3.655, 4.492, 13.32], [0.91, 4.124, 14.062], [9.611, 2.997, 12.481], [3.228, 4.698, 10.911], [5.515, 7.958, 17.046], [7.365, 4.297, 16.215], [0.252, 10.401, 15.788], [7.35, 2.549, 19.242], [4.06, 5.897, 16.915], [4.572, 9.849, 18.822], [0.604, 0.955, 17.258], [8.299, 0.532, 14.993], [5.689, 2.635, 21.208], [2.341, 5.752, 15.247], [9.21, 10.449, 20.9], [5.806, 4.803, 15.388], [7.496, 10.276, 19.074], [9.25, 4.145, 17.144], [4.947, 2.532, 11.97], [0.924, 2.435, 16.329], [6.323, 4.594, 17.811], [8.869, 7.454, 15.731], [2.171, 0.094, 17.572], [6.051, 4.169, 13.122], [6.076, 9.249, 18.124], [7.079, 2.449, 16.399]]}, "structure_after_r2SCAN": {"cell_angstrom": [10.5, 10.5, 30.0], "elements": "O O O Si O Si O Si O O O Si Si O Si O Si O O Si O O O Si Si O O O Si Si O Si O Si O Si O Si O Si O O Si O Si O O O O Si O O O O O O O O O O Si O Si O Si O O O O O Si O O O O O Hf O Hf Hf Hf Hf O O O O Hf O O Hf O O Hf O O Hf O O Hf O O O Hf O O O O Hf O Hf Hf O O O Hf O Hf O Hf O Hf O O Hf O O O O O O O O O O Hf Hf O Hf O Hf O O Hf O O O Pr Pr O W O O Pr O W O O O O O O O O O O W O Pr W O", "tags": "00010110010111000001011011011100011010101001101101001010110000110101000111112111221121212222221222112111212122122211121211122221211211212212211211111111111111111111111111", "positions_angstrom": [[5.747, 2.725, 7.563], [1.735, 3.892, 5.594], [0.318, 4.396, 7.74], [6.166, 3.216, 9.036], [6.294, 5.914, 7.423], [9.858, 0.096, 14.328], [1.185, 3.673, 10.131], [0.259, 4.372, 6.113], [9.318, 0.576, 5.332], [7.98, 4.825, 12.017], [5.131, 6.697, 5.327], [8.582, 8.224, 12.782], [0.529, 4.885, 9.28], [7.595, 2.175, 12.307], [8.843, 1.992, 5.992], [10.344, 5.91, 5.71], [7.461, 5.685, 8.525], [9.013, 8.357, 5.972], [1.593, 8.544, 7.696], [6.683, 9.122, 10.78], [6.5, 4.325, 5.372], [5.44, 8.695, 9.855], [9.207, 9.585, 11.982], [5.953, 2.95, 5.974], [1.432, 7.958, 9.204], [7.067, 8.187, 12.06], [3.918, 0.04, 8.559], [9.687, 5.12, 10.176], [8.579, 5.937, 11.044], [4.137, 8.911, 8.944], [9.634, 3.344, 5.503], [9.035, 6.769, 6.174], [1.346, 0.962, 8.365], [7.905, 1.08, 16.352], [2.031, 4.65, 17.531], [6.416, 5.857, 5.793], [0.172, 8.666, 9.936], [2.049, 9.017, 6.214], [6.251, -0.025, 11.536], [10.226, 0.905, 8.395], [7.448, 6.44, 9.965], [4.352, 7.884, 7.666], [3.193, 3.701, 6.322], [1.306, 6.334, 9.213], [2.42, 4.917, 13.675], [0.735, 9.336, 5.356], [2.862, 8.408, 9.838], [10.436, 1.144, 13.3], [9.304, 1.963, 7.561], [6.385, 1.552, 11.404], [8.743, 6.346, 7.747], [9.842, 10.011, 7.669], [6.703, 10.502, 16.708], [4.4, 3.028, 5.409], [7.993, 7.325, 14.155], [3.531, 5.275, 6.803], [5.07, 4.13, 9.76], [10.497, 6.52, 15.734], [7.236, 1.981, 5.657], [2.794, 10.474, 6.321], [9.833, 9.723, 6.069], [7.792, 6.409, 5.219], [9.455, 9.645, 10.39], [6.608, 1.883, 9.831], [3.943, 6.858, 6.429], [9.808, 0.711, 9.964], [7.516, 4.09, 8.842], [9.358, 7.042, 11.934], [2.828, 7.73, 5.616], [3.059, 2.506, 7.444], [2.815, 0.906, 7.674], [7.985, 9.281, 9.792], [0.687, 2.3, 18.869], [5.779, 0.112, 20.931], [8.353, 4.048, 14.599], [9.605, 8.933, 14.177], [0.49, 5.411, 24.304], [3.438, 7.508, 18.713], [9.219, 3.59, 19.12], [0.524, 1.137, 20.609], [2.241, 8.075, 23.199], [7.489, 5.412, 24.304], [5.71, 5.334, 20.792], [2.396, 0.022, 20.434], [7.491, 6.664, 22.72], [5.611, 7.797, 21.083], [9.24, 8.075, 23.202], [4.058, 2.529, 19.206], [7.488, 3.94, 22.916], [5.737, 2.824, 23.206], [0.489, 9.19, 22.916], [9.238, 4.264, 24.731], [7.491, 0.159, 24.31], [7.488, 1.413, 22.728], [9.225, 1.24, 17.31], [0.49, 0.158, 24.31], [5.744, 9.512, 24.731], [2.24, 4.262, 24.733], [2.302, 3.877, 19.416], [2.134, 2.534, 21.074], [7.492, 9.193, 22.912], [8.079, 5.02, 19.818], [7.27, 6.642, 20.635], [4.068, 5.015, 19.045], [5.734, 1.456, 24.682], [9.226, 7.58, 20.943], [2.238, 6.704, 24.671], [0.655, 6.515, 20.621], [5.739, 6.707, 24.673], [3.988, 5.411, 24.302], [5.76, 3.795, 19.484], [3.986, 3.938, 22.913], [9.238, 9.51, 24.734], [9.241, 1.454, 24.682], [0.781, 4.551, 16.02], [0.528, 7.815, 19.054], [2.202, 9.038, 19.072], [2.237, 1.452, 24.684], [9.21, 9.004, 19.34], [5.737, 4.266, 24.728], [4.15, 1.121, 20.667], [2.365, 5.354, 20.837], [8.988, 8.718, 17.028], [2.237, 2.821, 23.208], [0.489, 6.663, 22.718], [3.99, 6.664, 22.718], [2.242, 9.509, 24.729], [2.232, 5.562, 12.232], [9.242, 6.705, 24.676], [0.267, 10.309, 18.873], [2.256, 7.895, 21.011], [0.489, 1.411, 22.726], [0.281, 4.793, 19.693], [7.984, 6.27, 16.492], [9.238, 2.824, 23.207], [4.007, 6.57, 20.518], [3.986, 1.412, 22.726], [5.742, 8.075, 23.199], [7.322, 7.88, 18.993], [3.992, 0.159, 24.309], [3.994, 9.191, 22.915], [9.387, 2.491, 20.952], [7.485, 1.066, 20.636], [0.49, 3.938, 22.916], [3.774, 4.026, 13.464], [0.979, 4.068, 14.031], [9.76, 3.099, 12.297], [3.287, 3.782, 11.065], [5.637, 7.935, 16.948], [7.493, 4.38, 16.149], [0.35, 10.494, 15.672], [7.426, 2.491, 19.174], [4.205, 5.901, 16.881], [4.748, 9.855, 18.703], [0.7, 0.969, 17.188], [8.419, 0.629, 14.896], [5.772, 2.584, 21.148], [2.522, 5.62, 15.172], [9.296, 10.378, 20.88], [5.985, 4.975, 15.283], [7.606, 10.251, 19.024], [9.351, 4.18, 17.106], [5.057, 2.304, 11.931], [1.102, 2.468, 16.325], [6.327, 4.573, 17.698], [9.019, 7.504, 15.698], [2.24, 0.057, 17.517], [6.183, 3.969, 13.15], [6.226, 9.243, 17.993], [7.146, 2.513, 16.308]]}, "notes_on_the_results": {"known_limit": "Where our DFT code holds a lanthanide's 4f shell in the core, it uses pslibrary's PAW files with an added f projector. That projector was set by agreement with VASP, so a repeat in VASP isn't wholly independent. "}, "run_times": ["melt and quench of 2 cells with the learned potential PET-MAD, 64 runs (170 atoms): 2,576 to 5,684 s each on 4 vCPUs (AMD EPYC, Intel Xeon).", "r²SCAN relaxation in our DFT code, 128 runs (170 atoms): 158 to 1,750 s each on 16 vCPUs (AMD EPYC, Intel Xeon).", "HSE06 single point in our DFT code, 4 runs (170 atoms): 580 to 999 s each on 16 vCPUs (AMD EPYC, Intel Xeon)."]}